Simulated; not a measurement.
{"material": "amorphous SiO₂/largely crystalline HfO₂ with an oxide layer of 75% Lu and 25% W", "family": "dipole layers between amorphous silica and largely crystalline hafnia", "design": {"dopant": "W", "codopant": "Lu", "share": 75}, "added_cations_1e14_per_cm2": {"Lu": 5.44, "W": 1.81}, "method": "Learned potentials made this structure. NEP89 quenched the two films, and PET-MAD relaxed them, and then, with every mass set to 25 u, melted the middle of the stack at 5000 K, held it at 3200 K for 4.5 ps, cooled it to 1400 K in 9 ps and then to 100 K, and relaxed it. r²SCAN at 500 eV (PAW, Γ point, dipole correction) then relaxed it for up to 12 steps, towards 0.12 eV/Å. Atoms tagged 0 stayed where the potentials put them, and those tagged 2 moved as one body. The undoped stacks' and crystalline oxides' values were calculated beforehand in the DFT code, with the same PAW files. A threshold shift is the vacuum step of a blank, which is the same stack with a layer of HfO₂, less this stack's.", "check_against_measurements": "This method missed its check: for six elements, differences between mean shifts were 0.32 V off, where 0.25 was allowed and predicting no change gives 0.44. That supports a large change's direction, and not its size. The other quantities are unchecked. No measured shift was compared for Lu. No measured shift was compared for W.", "limits": "There is no silicon channel, gate metal or fixed charge, and the layer was put at the interface by hand. The potentials have no explicit long-range electrostatics. PET-MAD's energies favour large dipoles more than r²SCAN's do, so it probably exaggerates differences between layers. The slab's free faces can set its gap. The melt's height is fixed by an assumed volume for each oxide, which the added thickness mostly repeats.", "note": "This is one small glass. Its step scatters from glass to glass by 0.6 to 1.2 V, depending on the layer, so only the mean of many is a prediction. A state's shares are as the DFT code divides it among the atoms, and another division would give other shares.", "zero_of_the_shifts": "The blank only adds HfO₂ to HfO₂, which should shift nothing, yet its vacuum step lies 0.26 ± 0.05 V from that of the stack with no layer, for an unknown cause. So the zero of these shifts is unsure by about that much, and those from the blank were mostly more negative than the measured ones. This layer's mean shift is negative from the blank and positive from the stack with no layer, so the calculation doesn't show which way it moves a threshold.", "threshold_shift_of_all_cells_V": {"mean": -0.104, "standard_error": 0.07, "cells": 127, "mean_from_the_stack_with_no_layer": 0.164}, "r2SCAN": {"vacuum_step_hafnia_less_silica_eV": -1.693, "slab_gap_eV": 2.103, "highest_filled_state_shares": {"Si": 0.02, "O": 0.94, "Hf": 0.0, "Lu": 0.03, "W": 0.0}, "lowest_empty_state_shares": {"Si": 0.0, "O": 0.38, "Hf": 0.05, "Lu": 0.0, "W": 0.56}, "threshold_shift_V": 1.072, "largest_force_left_eV_per_angstrom": 0.382, "dopants": {"Lu": {"effective_coordination_number": 5.09, "oxygen_bond_angstrom": 2.202, "share_of_its_oxygens_on_Si": 0.5, "share_of_its_oxygens_on_Hf": 0.46}, "W": {"effective_coordination_number": 5.94, "oxygen_bond_angstrom": 1.93, "share_of_its_oxygens_on_Si": 0.23, "share_of_its_oxygens_on_Hf": 0.69}}, "Si_O_Si_bridges": 41, "oxygens_on_one_Si": 14, "O_O_bonds": 0}, "structure_from_the_learned_potentials": {"cell_angstrom": [10.5, 10.5, 30.0], "elements": "Si O O Si Si O O O O Si O O O Si O Si O Si O O O O Si O Si Si Si Si O O Si O O O Si Si Si Si O O O O Si O O O Si O O O O O O O O Si O O O O O O O O O Si O Si O Si O Si O O O Hf O O Hf O Hf Hf Hf O O Hf Hf O Hf O O O Hf O Hf O O O O O Hf Hf O O Hf O Hf O O O O O O Hf Hf O O Hf O O O O O Hf O Hf O O O Hf O Hf O O O Hf Hf O O Hf O O O O Lu O O O O Lu Lu O O Lu O Lu O Lu O O O O O W W O O", "tags": "01111010111010101101110001110011001101001000010100111111110111100010000121221121212121122221121111212221221111211112212212112222221221121211212111111111111111111111111", "positions_angstrom": [[6.169, 8.598, 8.709], [1.387, 7.747, 11.566], [9.56, 2.996, 10.182], [0.557, 9.079, 11.092], [0.501, 5.027, 12.799], [3.147, 6.063, 6.95], [3.663, 6.501, 11.276], [7.966, 6.501, 6.206], [5.466, 8.387, 10.143], [8.604, 0.133, 11.492], [10.215, 6.395, 13.238], [3.481, 0.656, 8.37], [5.808, 5.528, 12.684], [1.668, 5.991, 7.64], [7.097, 9.997, 11.663], [1.436, 3.488, 6.341], [3.106, 1.561, 12.168], [2.38, 2.877, 16.184], [7.749, 8.847, 8.9], [2.134, 9.936, 13.636], [5.026, 1.246, 10.37], [1.588, 4.883, 13.961], [9.06, 3.06, 6.686], [9.16, 4.525, 7.331], [2.323, 1.757, 8.557], [8.912, 3.033, 11.693], [6.003, 3.965, 12.406], [2.089, 6.489, 10.76], [2.502, 4.258, 5.328], [5.231, 5.897, 5.55], [8.878, 7.886, 9.62], [7.445, 3.756, 11.716], [0.892, 1.212, 9.079], [1.892, 6.64, 9.12], [5.705, 9.131, 11.572], [9.344, 8.601, 15.841], [6.396, 6.218, 6.694], [2.83, 10.446, 12.286], [6.425, 4.864, 7.631], [9.197, 1.808, 7.72], [9.82, 9.658, 12.052], [5.918, 7.503, 7.55], [6.14, 3.351, 7.054], [2.119, 2.193, 7.005], [5.834, 2.175, 8.124], [2.938, 2.748, 9.722], [3.899, 4.96, 5.977], [4.3, 9.784, 12.039], [10.445, 3.09, 5.746], [4.702, 3.563, 6.305], [6.019, 4.335, 16.618], [5.929, 3.205, 13.858], [9.925, 3.821, 12.637], [8.67, 1.54, 12.309], [5.842, 7.873, 12.594], [3.902, 2.287, 10.968], [4.739, 3.536, 11.521], [8.981, 0.554, 9.968], [7.493, 2.953, 6.172], [4.88, 1.089, 15.402], [8.39, 7.324, 11.026], [10.309, 8.714, 9.714], [1.9, 4.043, 17.225], [9.209, 6.753, 8.538], [0.376, 6.528, 6.719], [5.028, 0.92, 8.788], [1.77, 10.158, 11.063], [9.854, 1.72, 9.202], [5.696, 10.062, 8.288], [9.309, 6.097, 7.089], [1.32, 4.409, 7.701], [4.638, 6.694, 12.609], [7.366, 10.09, 22.854], [5.65, 6.914, 17.178], [2.112, 2.354, 24.62], [5.616, 3.725, 23.145], [9.412, 10.207, 16.236], [3.536, 1.834, 19.868], [3.868, 6.309, 24.248], [9.102, 6.56, 20.787], [2.116, 3.724, 23.147], [5.379, 8.119, 18.834], [9.115, 8.976, 23.147], [5.597, 9.241, 20.951], [5.619, 5.164, 24.671], [7.447, 10.362, 20.533], [0.432, 5.392, 20.62], [7.364, 7.564, 22.663], [0.368, 6.311, 24.248], [0.363, 7.563, 22.663], [9.116, 7.605, 24.621], [5.555, 4.154, 21.045], [4.119, 0.225, 17.147], [5.618, 10.414, 24.67], [2.004, 2.997, 19.027], [8.001, 6.094, 18.742], [10.474, 9.093, 18.904], [9.076, 4.034, 21.102], [2.113, 7.604, 24.623], [2.532, 9.664, 16.625], [2.115, 8.975, 23.149], [7.368, 6.31, 24.247], [3.861, 7.563, 22.664], [2.76, 1.78, 17.416], [0.366, 1.061, 24.245], [0.366, 10.088, 22.857], [9.193, 2.545, 19.699], [2.093, 3.997, 20.912], [3.932, 4.283, 18.967], [7.756, 5.794, 14.899], [0.362, 2.312, 22.661], [5.727, 6.54, 20.226], [0.187, 6.656, 18.856], [7.317, 5.992, 16.705], [7.329, 5.239, 20.533], [9.116, 10.414, 24.671], [3.859, 2.312, 22.662], [5.408, 2.789, 19.431], [0.368, 4.84, 22.858], [2.117, 10.413, 24.671], [3.828, 3.504, 15.699], [5.613, 2.355, 24.616], [2.119, 9.8, 21.045], [3.812, 5.669, 20.538], [2.119, 5.162, 24.672], [3.866, 1.061, 24.246], [9.113, 2.355, 24.617], [3.866, 4.839, 22.857], [5.614, 7.605, 24.619], [9.116, 3.726, 23.145], [7.358, 3.569, 19.294], [7.367, 1.062, 24.244], [3.865, 10.088, 22.857], [0.138, 3.945, 19.182], [2.407, 6.655, 16.412], [5.615, 8.976, 23.146], [3.994, 0.118, 20.744], [7.362, 2.315, 22.66], [5.517, 1.897, 17.633], [0.262, 10.353, 20.537], [9.117, 5.164, 24.671], [9.112, 1.043, 21.087], [7.367, 4.841, 22.855], [5.822, 9.599, 17.328], [7.508, 0.354, 16.954], [7.484, 8.689, 19.2], [3.621, 6.971, 18.833], [1.281, 5.201, 11.332], [9.153, 9.037, 20.947], [1.822, 7.968, 17.857], [1.065, 0.002, 15.317], [8.768, 7.702, 17.134], [8.076, 0.941, 18.857], [3.921, 5.408, 17.011], [5.879, 1.186, 20.551], [8.14, 6.971, 13.13], [2.04, 6.495, 20.804], [1.732, 6.933, 14.433], [0.424, 8.276, 15.661], [0.565, 1.47, 19.389], [3.763, 6.883, 13.901], [1.421, 2.059, 15.236], [8.375, 8.465, 14.593], [9.158, 7.673, 19.271], [5.73, 2.715, 15.614], [3.902, 9.65, 18.973], [7.407, 2.134, 15.806]]}, "structure_after_r2SCAN": {"cell_angstrom": [10.5, 10.5, 30.0], "elements": "Si O O Si Si O O O O Si O O O Si O Si O Si O O O O Si O Si Si Si Si O O Si O O O Si Si Si Si O O O O Si O O O Si O O O O O O O O Si O O O O O O O O O Si O Si O Si O Si O O O Hf O O Hf O Hf Hf Hf O O Hf Hf O Hf O O O Hf O Hf O O O O O Hf Hf O O Hf O Hf O O O O O O Hf Hf O O Hf O O O O O Hf O Hf O O O Hf O Hf O O O Hf Hf O O Hf O O O O Lu O O O O Lu Lu O O Lu O Lu O Lu O O O O O W W O O", "tags": "01111010111010101101110001110011001101001000010100111111110111100010000121221121212121122221121111212221221111211112212212112222221221121211212111111111111111111111111", "positions_angstrom": [[6.169, 8.598, 8.709], [1.367, 7.825, 11.549], [9.648, 3.01, 10.171], [0.547, 9.171, 11.053], [0.461, 5.085, 12.812], [3.147, 6.063, 6.95], [3.595, 6.596, 11.392], [7.966, 6.501, 6.206], [5.49, 8.376, 10.159], [8.564, 0.187, 11.478], [10.193, 6.483, 13.14], [3.481, 0.656, 8.37], [5.891, 5.607, 12.491], [1.668, 5.991, 7.64], [7.07, 10.025, 11.661], [1.436, 3.488, 6.341], [3.145, 1.681, 12.114], [2.104, 3.306, 15.486], [7.749, 8.847, 8.9], [2.183, 10.019, 13.591], [5.035, 1.296, 10.356], [1.538, 5.039, 14.009], [9.06, 3.06, 6.686], [9.16, 4.525, 7.331], [2.323, 1.757, 8.557], [8.934, 3.088, 11.639], [6.025, 4.051, 12.112], [2.059, 6.53, 10.766], [2.502, 4.258, 5.328], [5.231, 5.897, 5.55], [8.899, 7.918, 9.579], [7.481, 3.823, 11.478], [0.892, 1.212, 9.079], [1.892, 6.64, 9.12], [5.675, 9.162, 11.572], [9.178, 8.847, 15.496], [6.396, 6.218, 6.694], [2.845, 10.565, 12.238], [6.425, 4.864, 7.631], [9.197, 1.808, 7.72], [9.813, 9.734, 12.022], [5.918, 7.503, 7.55], [6.14, 3.351, 7.054], [2.119, 2.193, 7.005], [5.834, 2.175, 8.124], [2.919, 2.797, 9.661], [3.899, 4.96, 5.977], [4.283, 9.865, 11.961], [10.445, 3.09, 5.746], [4.702, 3.563, 6.305], [5.83, 4.478, 16.159], [5.816, 3.175, 13.462], [9.887, 3.889, 12.637], [8.64, 1.607, 12.271], [5.728, 7.955, 12.664], [3.918, 2.38, 10.878], [4.75, 3.72, 11.199], [8.94, 0.578, 9.951], [7.493, 2.953, 6.172], [4.573, 1.21, 15.095], [8.4, 7.369, 10.976], [10.32, 8.763, 9.679], [1.779, 4.417, 16.678], [9.209, 6.753, 8.538], [0.376, 6.528, 6.719], [5.028, 0.92, 8.788], [1.764, 10.244, 11.039], [9.854, 1.72, 9.202], [5.696, 10.062, 8.288], [9.309, 6.097, 7.089], [1.32, 4.409, 7.701], [4.652, 6.683, 12.657], [7.246, 10.269, 22.399], [5.622, 7.113, 16.713], [1.992, 2.533, 24.164], [5.497, 3.905, 22.689], [9.254, 10.437, 15.933], [3.384, 1.84, 19.128], [3.748, 6.488, 23.792], [8.98, 6.775, 20.384], [1.996, 3.903, 22.691], [5.308, 8.28, 18.374], [8.996, 9.155, 22.692], [5.49, 9.445, 20.514], [5.499, 5.343, 24.215], [7.308, 10.584, 20.075], [0.328, 5.57, 20.167], [7.245, 7.743, 22.207], [0.248, 6.49, 23.792], [0.243, 7.742, 22.207], [8.996, 7.784, 24.165], [5.43, 4.332, 20.607], [3.809, 0.548, 16.968], [5.498, 10.593, 24.214], [1.898, 3.27, 18.428], [7.938, 6.287, 18.35], [10.378, 9.332, 18.535], [8.98, 4.2, 20.634], [1.993, 7.783, 24.167], [2.197, 9.997, 16.53], [1.995, 9.154, 22.693], [7.248, 6.49, 23.791], [3.741, 7.742, 22.208], [2.452, 2.138, 16.738], [0.246, 1.24, 23.789], [0.246, 10.268, 22.401], [9.072, 2.749, 19.205], [1.974, 4.162, 20.441], [3.788, 4.409, 18.504], [7.91, 5.758, 14.703], [0.242, 2.491, 22.205], [5.666, 6.713, 19.824], [0.109, 6.89, 18.509], [7.205, 5.989, 16.413], [7.232, 5.442, 20.115], [8.996, 10.593, 24.215], [3.74, 2.491, 22.206], [5.276, 3.004, 18.994], [0.248, 5.019, 22.402], [1.997, 10.592, 24.216], [3.67, 3.728, 15.115], [5.494, 2.535, 24.16], [1.976, 10.02, 20.621], [3.732, 5.806, 20.038], [1.999, 5.342, 24.216], [3.747, 1.241, 23.79], [8.993, 2.535, 24.161], [3.746, 5.018, 22.401], [5.494, 7.784, 24.163], [8.996, 3.905, 22.689], [7.216, 3.808, 18.809], [7.247, 1.241, 23.788], [3.746, 10.267, 22.402], [0.02, 4.179, 18.674], [2.209, 7.156, 16.138], [5.496, 9.155, 22.69], [3.874, 0.273, 20.301], [7.242, 2.494, 22.204], [5.301, 2.145, 17.209], [0.133, 10.621, 20.108], [8.997, 5.343, 24.215], [8.966, 1.288, 20.611], [7.247, 5.02, 22.399], [5.525, 9.858, 17.005], [7.281, 0.458, 16.528], [7.377, 8.927, 18.738], [3.633, 7.074, 18.409], [1.277, 5.247, 11.359], [9.018, 9.271, 20.516], [1.868, 8.244, 17.837], [0.882, 0.308, 15.087], [8.773, 7.892, 16.803], [7.862, 1.176, 18.407], [3.761, 5.768, 16.213], [5.701, 1.395, 20.132], [8.091, 7.054, 13.034], [1.955, 6.682, 20.294], [1.622, 7.29, 14.136], [0.174, 8.635, 14.964], [0.441, 1.71, 18.937], [3.881, 6.634, 14.054], [1.116, 2.394, 14.638], [8.025, 8.658, 14.42], [9.07, 7.895, 18.851], [5.49, 2.804, 15.233], [3.676, 9.66, 18.633], [7.186, 2.218, 15.408]]}, "run_times": ["melt and quench of 2 cells with the learned potential PET-MAD, 64 runs (167 atoms): 3,317 to 6,830 s each on 4 vCPUs (AMD EPYC).", "r²SCAN relaxation, 128 runs (167 atoms): 148 to 882 s each on 16 vCPUs (AMD EPYC, Intel Xeon).", "HSE06 single point, 4 runs (167 atoms): 535 to 853 s each on 16 vCPUs (AMD EPYC, Intel Xeon)."]}